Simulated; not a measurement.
{"formula": "Ti2WO6", "space_group": "P-31m", "property": "magnetic ground state among collinear orders", "method": {"name": "r²SCAN", "program": "dft", "known_error": "On oxides and halides that come out as metals without a U in our tests, it told rightly whether a magnet has a net moment or is an antiferromagnet in 25 of 44, and gave moments to 32 of 38 that have no magnetic order. Its competing phases and elements may have used any of our builds. Put on one zero, their energies agreed within 0.13 meV per atom in nine of ten, but about one magnetic run in fifty ended in another state."}, "notes": ["The moments are spins alone, and a site's is that within a sphere whose radius is about 0.4 of its atom's shortest bond. That holds only a third to three quarters of a 4d or 5d ion's spin.", "The values with spin–orbit coupling rest on a further run, with no atom moved and the spins started along c. All the others leave it out.", "The polarisation is averaged over about 0.1 eV.", "Without a U, r²SCAN can turn an insulating oxide or halide with moments into a metal.", "The magnetic orders were compared without spin–orbit coupling, which is strong on W, and can change which is lowest.", "r²SCAN can give a metal moments that are too large, or that the real one lacks, and can choose the wrong order."], "caution": "Some of these results are doubtful; see the notes after them.", "values": {"magnetic_order": "ferromagnetic", "kind_of_order_is_decided_in_this_method": true, "net_moment_μB_per_formula_unit": 2.0, "magnetisation_T": 0.25, "site_moments_μB": {"Ti": 0.37, "W": 0.54}, "spin_polarisation_at_fermi_level_percent": 97, "whole_band_gap_of_the_insulating_spin_eV": 3.05, "with_spin_orbit": {"sizes_of_spin_moments_μB": {"Ti": 0.37, "W": 0.53}, "net_spin_moment_μB_per_formula_unit": 1.97}, "without_it_on_the_same_k_points": {"sizes_of_spin_moments_μB": {"Ti": 0.37, "W": 0.54}, "net_spin_moment_μB_per_formula_unit": 2.0}, "list_of_orders": [{"order": "parallel spins", "energy_meV_per_magnetic_atom": 0}, {"order": "spins opposed in none of the W–W pairs at 4.39 Å and 2/3 at 4.97 Å (0.1 μB on Ti)", "energy_meV_per_magnetic_atom": 40}, {"order": "spins opposed in all of the W–W pairs at 4.39 Å and 2/3 at 4.97 Å (no moment on Ti)", "energy_meV_per_magnetic_atom": 44}, {"order": "spins opposed in all of the W–W pairs at 4.39 Å and none at 4.97 Å (no moment on Ti and 0.4 μB on W)", "energy_meV_per_magnetic_atom": 63}]}, "structure": {"cell": {"a": 4.975, "c": 4.392}, "sites": [["Ti", "2c", "1/3", "2/3", 0], ["W", "1b", 0, 0, 0.5], ["O", "6k", 0.3267, 0, 0.2444]], "relaxed_in": "r²SCAN", "starting_structure": "a calculated one from the Alexandria database"}, "ground_state": {"method": "r²SCAN", "program": "dft", "energy_above_hull_meV_per_atom": 102}, "notes_on_the_results": {"notes": ["By their coarse meshes of k-points, the list's energies can be several meV off.", "This is the lowest state found from 11 collinear starts. The list's distances and energies, per Ti or W atom, are from rougher runs with fewer k-points, on the structure relaxed from parallel spins. With the two compared states relaxed and with the full k-points, the best other state lies 38 meV per Ti or W atom higher. The list leaves out the state without moments, which lies at +71.", "The Ti and W ions lie on a symmetry axis and, by a rough count from the net moment, may have their d level partly filled, and no run started from a Jahn–Teller distortion that alternates from ion to ion. So r²SCAN could have missed a gap that needs such a distortion, or an order of the orbitals or charges.", "It is a half-metal, with its gap in the minority spin."]}}